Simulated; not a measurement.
{"film": "amorphous In–Ga–Zn oxide (In:Ga:Zn = 1:4:1)", "defect": "one H in an oxygen vacancy", "method": "Plane-wave PAW DFT in VASP 6.6.1, with the potentials In_d, Ga_d_GW, Zn, O and H, at 450 eV, in a periodic amorphous cell of about 72 metal atoms, made self-consistent at the one k-point (¼, ¼, ¼). Each run begins with a rough one in PBEsol, which in a charged cell gives a BRMIX warning, as it starts from neutral atoms. Every run is a single point at a structure that r²SCAN relaxed in our DFT code, in a cell that a learned potential had quenched. A defect's structure is a minimum from a search about one site. It needn't be the lowest there, nor its charge the stable one. The cell has one defect for about 100 O, and a uniform background cancels any charge. Its O are matched to the perfect film's by the least movement, which also names any vacant site, and a distance from the defect is from the nearest of that site and its H. r²SCAN and LAK are meta-GGAs, and HSE06 is a screened hybrid. A quadrupole coupling, as NMR sees it, is C_Q = eQV_zz/h, where V_zz is the largest principal value in size of the electric field gradient at the nucleus, with the atoms at rest and no spin. η is that tensor's asymmetry, from 0 to 1, and near 1 the sign of C_Q means little. Q is 2.85783 for ²H, −25.58 for ¹⁷O, 772 for ¹¹⁵In, 107 for ⁷¹Ga and 122 for ⁶⁷Zn, in mb (Pyykkö, Mol. Phys. 116, 1328, 2018), the last good to 8%. The cores are frozen, so their polarisation is left out. The atoms described are any H, any hydroxyl's O, the nearest metal to any H on metal and, where electrons are trapped, the nearby metal or pair of metals whose spheres gain most s electrons in r²SCAN. Beside an H, those must also match the metals that hold the electrons in our DFT code. If that leaves no O or no metal, the most changed one is added, which is that within 4 Å whose 1s level the defect moves most, up or down. In, Ga and Zn count as bonded to O within 2.65, 2.35 and 2.5 Å, and to H within 2.45, 2.2 and 2.25, and H to O within 1.3.", "film's_making": "The film is modelled by 8 cubic, periodic and stoichiometric cells of 174 atoms, with no surface and no hydrogen of their own. A learned potential cooled each from a melt, at 10 K/ps from 1,900 to 700 K, at no pressure. r²SCAN relaxed the cells to zero pressure, though a cube keeps a shear stress of about 1 GPa, and aged them: it put a vacancy (neutral, and +2) or a proton at each O, or a hydride beside each metal atom, relaxed, undid that and relaxed again, and kept any form that was over 0.04 eV lower with no O–O or metal–metal bond. A wider search can still find lower ones. A sputtered or ALD film isn't made so, and its structure may differ.", "known_errors": "Against PySCF's r²SCAN with all electrons in 11 small molecules, the gradients at In, Ga and Zn were on average 10 to 12% too small with the usual potentials, and 2 to 4% with semicore ones, which free the next s and p shells. With either they were about 4% too small at O, and 3% too large at H. In four cells of amorphous InGaZnO₄, semicore potentials raised In's by 10%, Ga's by 9% and Zn's by 4%. No value here is corrected for that. In five defects' cells with the usual potentials, a cutoff of 600 eV or four k-points moved an element's in r²SCAN by under 1% on average. No larger cell was tried, and no second code has repeated a film.", "lab_check": "Against seven measured couplings of Zn, Ga and O in crystalline oxides and hydroxides, r²SCAN's median miss was 20%, which misses our bar of 15%, LAK's 20% and HSE06's 18%. r²SCAN's were 20 to 26% too small at three Ga, 43% at the one Zn, and up to 17% too large at three O. With semicore potentials, which we tried afterwards, its median miss was 18%. We found none at In or H, or in a film.", "series": "Quadrupole couplings: single H atoms in oxygen vacancies in amorphous In–Ga–Zn oxide (In:Ga:Zn = 1:4:1)", "cell": {"name": "cell 5, site 136", "atoms_with_no_defect": "In12 Ga48 Zn12 O102", "side_Å": 12.86, "film's_density_g/cm³": 5.53}, "charge": "−1", "hydrogen_is": "H on metal", "metals_about_the_vacant_site_in_the_perfect_film": "InGa2", "atoms_within_4_Å_of_the_defect_or_described_below,_by_their_numbers_in_this_cell,_xyz_in_Å": "the vacant site: -0.17 -1.00 -0.10; H 173: 0.00 0.00 0.00; Ga 41: -0.28 0.31 -1.47; In 11: -0.98 -1.21 1.41; Ga 27: 0.22 -2.85 -0.25; O 93: -0.05 1.87 1.69; O 106: 1.03 -0.60 2.23; O 123: -0.17 2.19 -1.26; O 105: -1.85 -0.60 -2.16; O 136: 2.39 1.21 -0.21; O 101: -2.72 -0.26 0.61; O 111: 0.95 -0.33 -2.67; O 152: 1.49 -3.09 -1.51; In 1: 2.11 1.23 2.02; Ga 28: -3.29 -0.98 -0.99; O 80: 0.94 -3.53 1.65; Ga 57: -0.15 3.29 0.42; O 112: -1.24 -4.04 -0.87; Ga 14: 1.75 -2.27 2.72; In 9: 2.00 2.62 -1.69; O 162: -2.21 -3.39 1.99; O 135: -1.18 -1.30 3.59; Zn 66: 2.11 -1.97 -3.08; Ga 54: 3.88 0.14 -0.10; O 147: 3.72 -1.62 -0.24", "about_this_form": ["A wider search in r²SCAN has since found a lower form at this site and charge.", "Its H is bonded as at charge +1, and metals nearby trap the two further electrons. Except in Ga-rich films with no In, such forms nearly always lie over their site's form at +1 in HSE06, even with the Fermi level at the conduction edge."], "nuclei": [{"nucleus": "²H of atom 173", "is": "an H on metal", "neighbours_(and_how_many_O_each_metal_has)": "Ga at 1.52 Å (3 O), In at 2.10 Å (4 O); nearest O at 2.52 and 2.52 Å", "C_Q_MHz": {"r²SCAN": 0.098, "LAK": 0.102, "HSE06": 0.098}, "η": {"r²SCAN": 0.13, "LAK": 0.13, "HSE06": 0.13}}, {"nucleus": "¹⁷O of atom 80", "is": "the most changed O within 4 Å", "neighbours_(and_how_many_O_each_metal_has)": "Ga at 1.84 Å (4 O), Ga at 1.89 Å (4 O), Ga at 2.15 Å (3 O)", "from_the_defect_Å": 3.27, "in_the_perfect_film": "Ga at 1.87 Å (4 O), Ga at 1.91 Å (4 O), Ga at 1.93 Å (4 O)", "moved_from_there_Å": 0.55, "in_the_perfect_film_in_r²SCAN": {"C_Q_MHz": 6.02, "η": 0.49}, "C_Q_MHz": {"r²SCAN": 4.99, "LAK": 4.71, "HSE06": 5.21}, "η": {"r²SCAN": 0.65, "LAK": 0.65, "HSE06": 0.65}}, {"nucleus": "⁷¹Ga of atom 41", "is": "the nearest metal to an H on metal", "neighbours": "O at 1.83, 1.89 and 1.94 Å; H at 1.52 Å; nearest metal Ga at 3.11 Å", "from_the_defect_Å": 1.52, "in_the_perfect_film": "O at 1.81, 1.84, 1.88 and 1.90 Å; nearest metal Ga at 3.08 Å", "moved_from_there_Å": 0.17, "in_the_perfect_film_in_r²SCAN": {"C_Q_MHz": 9.8, "η": 0.43}, "C_Q_MHz": {"r²SCAN": -26.2, "LAK": -26.2, "HSE06": -26.8}, "η": {"r²SCAN": 0.46, "LAK": 0.46, "HSE06": 0.45}}, {"nucleus": "⁷¹Ga of atom 27", "is": "a metal with a share of the trapped electrons", "neighbours": "O at 1.79, 1.99 and 2.15 Å; nearest metal In at 2.63 Å", "from_the_defect_Å": 1.9, "in_the_perfect_film": "O at 1.78, 1.84, 1.91 and 1.93 Å; nearest metal Ga at 3.15 Å", "moved_from_there_Å": 0.17, "s_electrons_gained_in_r²SCAN": 0.16, "in_the_perfect_film_in_r²SCAN": {"C_Q_MHz": -23.9, "η": 0.51}, "C_Q_MHz": {"r²SCAN": -44.1, "LAK": -45.8, "HSE06": -46.2}, "η": {"r²SCAN": 0.44, "LAK": 0.43, "HSE06": 0.42}}, {"nucleus": "¹¹⁵In of atom 11", "is": "a metal with a share of the trapped electrons", "neighbours": "O at 2.14, 2.19, 2.25 and 2.58 Å; H at 2.10 Å; nearest metal Ga at 2.63 Å", "from_the_defect_Å": 1.72, "in_the_perfect_film": "O at 2.12, 2.12, 2.13, 2.13 and 2.18 Å; nearest metal Ga at 3.13 Å", "moved_from_there_Å": 1.02, "s_electrons_gained_in_r²SCAN": 0.12, "in_the_perfect_film_in_r²SCAN": {"C_Q_MHz": -189, "η": 0.8}, "C_Q_MHz": {"r²SCAN": 214, "LAK": 221, "HSE06": 232}, "η": {"r²SCAN": 0.63, "LAK": 0.73, "HSE06": 0.68}}], "other_atoms_within_4_Å": {"columns": "the atom (and its neighbours), its distance from the defect in Å, C_Q in MHz in the perfect film in r²SCAN, the same here in r²SCAN, LAK and HSE06, and η here in r²SCAN", "rows": ["O 93 (InGa2) 2.52 4.40 -4.33 -4.18 -4.42 1.00", "O 106 (In2GaZn) 2.52 3.62 -2.78 -2.62 -2.93 0.89", "O 123 (InGa2Zn) 2.53 -4.14 -3.47 -3.39 -3.53 0.48", "O 105 (Ga3) 2.69 6.02 5.75 5.42 5.95 0.25", "O 136 (In2Ga) 2.69 5.67 5.54 5.16 5.76 0.25", "O 101 (In2Ga) 2.75 5.24 6.15 5.70 6.38 0.33", "O 111 (Ga2Zn) 2.85 -4.72 4.86 4.61 -5.04 0.99", "O 152 (GaZn2) 3.01 5.24 5.42 5.10 5.53 0.76", "In 1 (6 O, was 5 O) 3.17 -162 -116 -113 -123 0.69", "Ga 28 (4 O) 3.25 -12.5 11.8 11.8 12.3 0.73", "Ga 57 (5 O) 3.32 -11.4 -14.2 -14.3 -14.8 0.95", "O 112 (InGa2Zn) 3.32 -4.16 -3.25 -3.18 -3.31 0.61", "Ga 14 (4 O) 3.64 -12.8 -18.2 -18.1 -18.9 0.66", "In 9 (5 O) 3.70 -266 -251 -248 -265 0.23", "O 162 (In2GaZn, was InGaZn) 3.78 5.49 -3.02 -2.94 -3.15 0.65", "O 135 (InGa2Zn, was InGa2) 3.83 5.83 4.26 4.11 4.39 0.67", "Zn 66 (5 O) 3.87 17.6 18.3 18.8 18.4 0.48", "Ga 54 (4 O) 3.88 -21.1 -22.0 -21.9 -22.9 0.47", "O 147 (Ga2Zn) 3.94 5.15 -4.89 -4.59 -5.11 0.99"]}, "run_times": ["r²SCAN ground state, with core levels and field gradients, in VASP, 2 runs (174 atoms): 490 to 789 s each on 16 vCPUs (AMD EPYC, Intel Xeon).", "LAK ground state, with core levels and field gradients, in VASP (174 atoms): 791 s on 16 vCPUs (Intel Xeon).", "HSE06 ground state, with core levels and field gradients, in VASP (174 atoms): 4,040 s on 16 vCPUs (AMD EPYC)."]}